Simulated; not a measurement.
{"film": "amorphous In–Ga–Zn oxide (In:Ga:Zn = 1:2:1)", "defect": "an oxygen vacancy", "method": "Plane-wave PAW DFT in VASP 6.6.1, with the potentials In_d, Ga_d_GW, Zn, O and H, at 450 eV, in a periodic amorphous cell of about 72 metal atoms, made self-consistent at the one k-point (¼, ¼, ¼). Each run begins with a rough one in PBEsol, which in a charged cell gives a BRMIX warning, as it starts from neutral atoms. Every run is a single point at a structure that r²SCAN relaxed in our DFT code, in a cell that a learned potential had quenched. A defect's structure is a minimum from a search about one site. It needn't be the lowest there, nor its charge the stable one. The cell has one defect for about 100 O, and a uniform background cancels any charge. Its O are matched to the perfect film's by the least movement, which also names any vacant site, and a distance from the defect is from the nearest of that site and its H. r²SCAN and LAK are meta-GGAs, and HSE06 is a screened hybrid. A shift is a core electron's binding energy, as XPS sees it, less its element's mean in the perfect cell. An initial-state shift has no hole, and is that of the depth of r²SCAN's 1s level, for the metals too. A shift with the hole comes from the cost in total energy of taking an electron from one atom's O 1s, In 3d, Ga 2p or Zn 2p shell and out of the cell, while the valence electrons relax, without spin, and the atoms and the other core electrons are held. That cost less the 1s level's depth is set against its mean over eight O, or two atoms of that metal, drawn at random from the perfect cell, and the difference is added to the initial-state shift. A defect's cell is aligned with the perfect one on the levels of the half of the atoms that lie furthest from the defect. The atoms described are any hydroxyl's O, the nearest metal to any H on metal and, where electrons are trapped, the nearby metal or pair of metals whose spheres gain most s electrons in r²SCAN. Beside an H, those must also match the metals that hold the electrons in our DFT code. If that leaves no O or no metal, the most changed one is added, which is that within 4 Å whose 1s level the defect moves most, up or down. In, Ga and Zn count as bonded to O within 2.65, 2.35 and 2.5 Å, and to H within 2.45, 2.2 and 2.25, and H to O within 1.3.", "film's_making": "The film is modelled by 8 cubic, periodic and stoichiometric cells of 171 atoms, with no surface and no hydrogen of their own. A learned potential cooled each from a melt, at 10 K/ps from 1,900 to 700 K, at no pressure. r²SCAN relaxed the cells to zero pressure, though a cube keeps a shear stress of about 1 GPa, and aged them: it put a vacancy (neutral, and +2) or a proton at each O, or a hydride beside each metal atom, relaxed, undid that and relaxed again, and kept any form that was over 0.04 eV lower with no O–O or metal–metal bond. A wider search can still find lower ones. A sputtered or ALD film isn't made so, and its structure may differ.", "known_errors": "An initial-state shift can have the wrong sign beside a defect: in our first 450 or so defects, r²SCAN's hole added 0.4 to 1.0 eV at a hydroxyl, and took 0.3 to 1.0 eV from a metal with trapped electrons, 0.2 ± 0.1 from a hydride's metal and 0.1 ± 0.2 from an O beside a vacancy. Beside a charged defect that was alone, with no free carriers, the shifts would be roughly 0.2 eV higher for each positive charge and lower for each negative one, which can be 100% of them, and that isn't added. The few drawn atoms leave the zero of the shifts with a hole unsure by about 0.04 eV, or 8% of a shift of 0.5 eV. In five defects' cells, a cutoff of 600 eV or four k-points moved r²SCAN's shifts by at most 0.01 eV, or 2% of their mean size. Between gases, such shifts were within about 5% of those of PySCF with all electrons, though each metal had only two or three gases. No larger cell was tried, and no second code has repeated a film.", "lab_check": "Against hydroxyls' measured O 1s shifts in eight crystalline hydroxides and oxyhydroxides, r²SCAN's were 14% (0.16 eV) off on average, mostly too small, which passes our bar of 25%. LAK's and HSE06's were 12% off. In amorphous InGaZnO₄, ZnGa₂O₄ and ZnAl₂O₄, seven separations of O 1s from a metal's line, less the same in that metal's own oxide, were 92% (0.23 eV) off in r²SCAN, which misses that bar, though the sources themselves scatter by 0.1 to 0.3 eV. The shifts of metal–metal bonds in GaSe and InSe had the right sign and were 33% too small, but are too few for a test. No shift at a vacancy or a hydride was checked.", "series": "XPS shifts: oxygen vacancies in amorphous In–Ga–Zn oxide (In:Ga:Zn = 1:2:1)", "cell": {"name": "cell 4, site 81", "atoms_with_no_defect": "In18 Ga36 Zn18 O99", "side_Å": 12.97, "film's_density_g/cm³": 5.66}, "charge": "0", "metals_about_the_vacant_site_in_the_perfect_film": "In3Ga", "atoms_within_4_Å_of_the_defect_or_described_below,_by_their_numbers_in_this_cell,_xyz_in_Å": "the vacant site: 0.00 0.00 0.00; In 7: -0.52 -0.32 -1.20; Ga 26: 1.15 -1.59 0.40; O 90: -1.62 1.11 0.63; In 13: 0.20 2.37 0.55; In 2: -1.13 -0.13 2.26; O 148: 0.06 1.98 -1.64; O 96: 0.81 -1.10 2.21; O 122: 2.39 1.58 0.61; O 161: -2.54 -0.76 -1.31; O 95: 2.19 0.26 -2.02; O 77: 0.27 1.61 2.52; Zn 58: 1.97 0.56 2.27; O 104: 0.03 -1.15 -3.11; O 119: -2.09 -1.91 1.75; O 157: 0.72 -3.25 -0.22; O 149: 3.03 -1.34 0.56; Ga 24: -3.23 1.84 0.01; Ga 20: 1.65 1.93 -2.72; In 17: 3.73 0.37 -0.58; Ga 37: 1.90 -1.24 -3.11; O 134: -2.80 2.09 -1.78; Ga 32: -1.37 3.20 -1.97", "atoms": [{"line": "O 1s of atom 90", "is": "the most changed O within 4 Å", "neighbours_(and_how_many_O_each_metal_has)": "Ga at 1.87 Å (4 O), In at 2.11 Å (5 O), In at 2.22 Å (6 O), In at 2.58 Å (4 O)", "from_the_defect_Å": 2.07, "in_the_perfect_film": "Ga at 1.80 Å (4 O), In at 2.05 Å (6 O), In at 2.26 Å (5 O)", "moved_from_there_Å": 1.58, "initial-state_shift_in_r²SCAN_eV": 0.47, "of_which_the_change_from_the_perfect_film_eV": 0.96, "shift_with_the_hole_eV": {"r²SCAN": 0.24, "LAK": 0.25, "HSE06": 0.26}}, {"line": "In 3d of atom 7", "is": "a metal with a share of the trapped electrons", "neighbours": "O at 2.07, 2.15, 2.41 and 2.58 Å; nearest metal Ga at 2.64 Å", "from_the_defect_Å": 1.35, "in_the_perfect_film": "O at 2.09, 2.13, 2.14, 2.20, 2.24 and 2.48 Å; nearest metal Ga at 2.94 Å", "moved_from_there_Å": 0.97, "s_electrons_gained_in_r²SCAN": 0.18, "initial-state_shift_in_r²SCAN_eV": 0.61, "of_which_the_change_from_the_perfect_film_eV": 0.36, "shift_with_the_hole_eV": {"r²SCAN": 0.14, "LAK": 0.14, "HSE06": 0.12}}, {"line": "Ga 2p of atom 26", "is": "a metal with a share of the trapped electrons", "neighbours": "O at 1.83, 1.90 and 1.91 Å; nearest metal In at 2.64 Å", "from_the_defect_Å": 2.0, "in_the_perfect_film": "O at 1.77, 1.86, 1.89 and 1.90 Å; nearest metal Zn at 2.91 Å", "moved_from_there_Å": 0.2, "s_electrons_gained_in_r²SCAN": 0.07, "initial-state_shift_in_r²SCAN_eV": 0.42, "of_which_the_change_from_the_perfect_film_eV": 0.2, "shift_with_the_hole_eV": {"r²SCAN": -0.1, "LAK": -0.15, "HSE06": -0.11}}], "other_atoms_within_4_Å": {"columns": "the atom (and its neighbours), its distance from the defect in Å, its initial-state shift in r²SCAN, and the change in that from the perfect film, in eV", "rows": ["In 13 (6 O, was 5 O) 2.44 0.75 0.08", "In 2 (5 O, was 6 O) 2.53 0.34 0.39", "O 148 (In2Ga2) 2.57 1.05 0.37", "O 96 (In2GaZn) 2.60 0.64 0.06", "O 122 (In3Zn) 2.93 0.21 -0.05", "O 161 (In2Ga) 2.96 -0.08 0.22", "O 95 (InGa2) 2.99 0.21 -0.02", "O 77 (In2Zn2) 3.00 0.12 -0.20", "Zn 58 (4 O) 3.06 0.20 -0.22", "O 104 (InGa2) 3.32 0.28 -0.18", "O 119 (In3, was In4) 3.33 -0.17 -0.07", "O 157 (InGaZn) 3.34 -0.10 0.29", "O 149 (InGa2) 3.36 0.28 -0.10", "Ga 24 (4 O) 3.72 0.24 0.53", "Ga 20 (4 O) 3.72 0.08 0.10", "In 17 (5 O, was 6 O) 3.79 0.17 -0.12", "Ga 37 (4 O) 3.85 -0.19 -0.09", "O 134 (Ga3, was InGa2) 3.93 0.02 -0.17", "Ga 32 (4 O) 4.00 0.36 0.04"]}, "initial-state_shifts_in_r²SCAN_of_the_cell's_98_O": {"mean_change_from_the_perfect_film_of_the_12_within_4_Å_eV": 0.09, "greatest_eV": {"here": 1.05, "at_the_same_sites_in_the_perfect_film": 0.71}, "number_over_+0.8_eV": {"here": 2, "at_the_same_sites_in_the_perfect_film": 0}}, "mean_seconds_for_one_hole_on_16_vCPUs,_with_the_last_two_starting_from_r²SCAN's_orbitals": {"the start in PBEsol": 203, "r²SCAN": 361, "LAK": 476, "HSE06": 2243}, "run_times": ["r²SCAN ground state, with core levels and field gradients, in VASP, 2 runs (170 to 171 atoms): 994 to 1,137 s each on 16 vCPUs (AMD EPYC).", "single points with a core hole in r²SCAN, then LAK, then HSE06, in VASP, 3 runs (170 atoms): 2,654 to 4,240 s each on 16 vCPUs (AMD EPYC, Intel Xeon).", "LAK ground state, with core levels and field gradients, in VASP (170 atoms): 758 s on 16 vCPUs (Intel Xeon).", "HSE06 ground state, with core levels and field gradients, in VASP (170 atoms): 3,913 s on 16 vCPUs (AMD EPYC)."]}